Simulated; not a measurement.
{"formula": "KIO4", "space_group": "I4_1/a", "property": "the electronic and static permittivities, Born charges and optical vibrations at Γ", "method": {"name": "the dielectric response, starting from the crystal as relaxed in revPBE", "program": "our DFT code", "run_in": "revPBE", "as_run": ["Our DFT code calculated the response to a field and the vibrations at Γ by perturbation theory in revPBE, for the relaxed crystal."], "by_quantity": ["birefringence: revPBE, of the electrons alone, at long wavelengths; in size", "refractive index: revPBE, of the electrons alone, at long wavelengths"], "in_general": "Perturbation theory gives the electronic permittivity and, except in most magnets, the Born charges. Where it can't take the ground state's functional, another stands in. Harmonic vibrations give the ions' part. Against measurements, r²SCAN's electronic permittivity was typically 5% off (HSE06's 2%), at worst 31% high or 66% low, and the top frequency 3%. Across 120 crystals, r²SCAN's static permittivity was typically 4% off below 20, and 21% above. Our DFT code gives the electrons' response and force constants. A repeat uses VASP. Our own scripts take slopes where runs give only forces or Berry phases, impose symmetry and sum rules, find the modes, and apply Gonze and Lee's formulas."}, "notes": ["Our DFT code calculated the response to a field and the vibrations at Γ by perturbation theory in revPBE, for the relaxed crystal."], "structure": {"origin_choice": 2, "cell": {"a": 6.022, "c": 13.786}, "sites": [["K", "4a", 0, 0.25, 0.125], ["I", "4b", 0, 0.25, 0.625], ["O", "16f", 0.1164, 0.0308, 0.6982]], "relaxed_in": "revPBE", "starting_structure": "a calculated one from the Materials Project"}, "values": {"electronic_permittivity": 2.41, "static_permittivity": 7.6, "refractive_index": 1.553, "birefringence": 0.021, "lowest_optical_vibration_at_Γ_in_cm⁻¹": 54, "highest_vibration_at_Γ_without_the_longitudinal_shift_in_cm⁻¹": 806, "highest_vibration_at_Γ_with_the_longitudinal_shift_in_cm⁻¹": 825}, "notes_on_the_results": {"notes": ["Electronic permittivity ε∞, with the ions held: 2.39 in the plane of a and b and 2.45 along c, with a mean of 2.41. Well below the gap and above the vibrations, the mean gives a refractive index of 1.553, and the birefringence is 0.021, with the higher index for a field along c.", "Born charges in e, as means over directions: K +1.33, I +2.95, O −1.07 (principal values −1.58, −0.85 and −0.78).", "Static permittivity, with the ions free and the cell held: 7.68 in the plane of a and b and 7.52 along c, with a mean of 7.63. Of the 5.22 that the ions add to the mean, 2.56 comes from the vibration at 73 cm⁻¹ (kinetic energy 55% K and 40% O), 1.40 from that at 67 cm⁻¹ (83% K and 12% I) and 0.61 from that at 86 cm⁻¹ (67% O and 28% K). The polar vibrations' mean frequency, weighted by what each adds and taken over inverse squares, is 77 cm⁻¹.", "Optical vibrations at Γ, without the longitudinal shift, run from 54 to 806 cm⁻¹, and number 33. The lowest one's kinetic energy is 70% I and 27% O, and the highest one's 84% O and 16% I. With the field that a long polar wave brings, the highest frequency in any direction is 825 cm⁻¹."]}, "run_times": {"this_calculation": ["Our DFT code, revPBE DFPT Γ-point phonons, permittivity and Born charges with their ground state (12 atoms, 75 k-points, 144-point k-mesh for the field's response in a reduced basis): 59 s on 16 vCPUs (AMD EPYC)."]}}